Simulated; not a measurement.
{"formula": "Cs2Np2ZrSe6", "space_group": "C2/m", "property": "magnetic ordering temperature, exchange couplings and magnons", "method": {"name": "r²SCAN+rVV10 fit to collinear orders' energies, with a classical Monte Carlo", "program": "The DFT code and UppASD 6.0.2", "known_error": "Our tests had too few crystals with such spins to give its error."}, "notes": ["These values belong to the calculated collinear order, which may well not be the real one, and another order would have others.", "The couplings are from the energies of collinear orders, with the relaxed crystal held. 14 runs were made, in cells of up to 22 atoms. The k-meshes have 24 to 48 points.", "The Curie–Weiss temperature is much rougher than an ordering temperature, and can have the wrong sign where couplings compete.", "With the same couplings, quantum spins S would have mean-field and Curie–Weiss temperatures (S + 1)/S times as large as these classical ones.", "The remaining notes are on the crystal's structure and ground state.", "A partly filled 5f shell has several states in r²SCAN, and a calculation can end in one that is up to 0.1 eV per atom above the lowest, with another gap and another ranking of the magnetic orders.", "The ground state's moments on neptunium are the spins alone, without the orbital moments that spin–orbit coupling brings. The real moments on neptunium, and their order, may be quite different, or they may vanish.", "r²SCAN puts the filled 5f levels of neptunium too high and the empty ones too low, so the real gap may be much wider than r²SCAN's.", "The ground state's two gaps alone don't show whether spin–orbit coupling has inverted the bands.", "With spin–orbit coupling a gap in r²SCAN+rVV10 is usually too narrow, unless the bands are inverted, so it needn't be nearer the real one than the gap without.", "r²SCAN+rVV10 can choose the wrong magnetic order, or give one to a crystal that really has none."], "caution": "Some of these results are doubtful; see the notes after them.", "values": {"curie_temperature_K": null}, "structure": {"cell": {"a": 7.214, "b": 12.397, "c": 8.8, "beta": 106.37}, "sites": [["Cs", "4g", 0, 0.1711, 0], ["Np", "4h", 0, 0.3333, 0.5], ["Zr", "2c", 0, 0, 0.5], ["Se", "4i", 0.2482, 0, 0.3168], ["Se", "8j", 0.2207, 0.1556, 0.6845]], "relaxed_in": "r²SCAN+rVV10", "starting_structure": "a calculated one from the Alexandria database"}, "ground_state": {"method": "r²SCAN+rVV10", "program": "dft", "energy_above_hull_meV_per_atom": 0, "magnetic_order": "ferromagnetic", "kind_of_order_is_decided_in_this_method": false}, "notes_on_the_results": {"notes": ["Because of the f moments of Np, none of the figures below is given as a value.", "They are fitted to E = −Σ J e·e over pairs of unit vectors, so a positive J favours parallel spins. There are 6 couplings, out to 8.8 Å, which take in those of longer bonds. Of the couplings, 1 is too small to tell from none, and taken as none. The fit has no separate term for one bond within that reach, at 8.31 Å, so its coupling is either missing or taken in by others. The fit misses the energies by 0.20 meV per spin, where those energies span 12 meV per spin. So large a misfit could hide weak couplings that matter, so the results are rough. The spins are Np 4.0 μB, by the orders' net moments. Spin–orbit coupling is left out, and the functional describes the f moments of Np badly, so what follows may be far from the truth.", "The chief couplings in meV, each with the first atom's number of such neighbours: Np–Np +4.83 (1 at 4.13 Å), +4.18 (2 at 4.16 Å), −0.21 (4 at 7.17 Å), −0.34 (2 at 7.21 Å), −1.98 (1 at 8.26 Å).", "All of one atom's couplings add up to: Np +9.71 meV.", "Cooled in UppASD, the model ends in a spiral or canted state, 0.32 meV per spin below this order. That gain is 6.2% of the cooled state's energy. In that state the Np–Np pairs at 4.16 Å that are parallel in this order have a mean cosine of +0.84, and the Np–Np pairs at 8.26 Å that are parallel in this order have a mean cosine of −0.15. The gain is under twice what the fit misses its own energies by, so it doesn't show which state is really lower.", "In a classical Monte Carlo (UppASD) the cooled state orders at 8.1 K, against 40 K in mean field. That state isn't the collinear order that was calculated. In one direction its order has next to no stiffness, since its layers or chains are hardly coupled or since couplings cancel, and a lone layer or chain of such spins never quite orders. So the Monte Carlo's figure is only an estimate: the temperature at which the order spreads across the finite sample that was simulated, or across one of its layers. Whether and where the real crystal orders would depend on its anisotropy and on quantum fluctuations, which are left out. The Curie–Weiss temperature is +38 K for these classical spins.", "The remaining notes are on the crystal's structure and ground state.", "The magnetic order is undecided, since the lowest states are too close to rank with confidence."]}, "run_times": {"this_property": ["r²SCAN+rVV10 single point, 14 runs (spin-polarised): from 83 s (11 atoms, 48 k-points) to 6.0 min (22 atoms, 30 k-points) on 16 vCPUs, summing to 38 min.", "UppASD, classical Heisenberg Monte Carlo temperature scan with the model's ground state (2 spins and 10 couplings per cell, supercells of some thousands of spins): 34 s on 16 vCPUs (Intel Xeon).", "Together these used 10 vCPU-hours."]}}